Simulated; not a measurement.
{"formula": "Sr2NCl3", "space_group": "C2/m", "property": "refractive index and optical absorption", "method": {"name": "r²SCAN+rVV10 by independent particles, moved to HSE06's gap, without excitons, local fields, phonons or spin–orbit coupling", "program": "dft", "known_error": "In our tests on 54 crystals with direct gaps over 1.2 eV, it missed the refractive index measured below the gap by 3% on average, while Abbe numbers were about a quarter too high, and absorption near the edge was often only half the measured."}, "notes": ["The onsets share the error of HSE06's gap. In our tests on 150 semiconductors to which it gave 1 to 4 eV, HSE06 missed the measured gap by 0.3 eV on average, and was up to about 1 eV too narrow in ionic ones.", "Coordinates of k are in the reciprocal axes of the conventional cell."], "caution": "Some of these results are doubtful; see the notes after them.", "values": {"refractive_index_at_long_wavelengths": 1.82, "electronic_permittivity": 3.31, "refractive_index_at_589_nm": 1.92, "refractive_index_at_589_nm_by_polarisation": {"along b": 1.77, "nearly perpendicular to the bc plane": 1.92, "at 6° from c": 2.05}, "birefringence_at_long_wavelengths": 0.153, "birefringence_at_589_nm": 0.272, "abbe_number": null, "onset_of_direct_absorption_at_1_per_μm_eV": 2.15, "onset_above_band_gap_eV": 0.07, "onset_of_direct_absorption_at_10_per_μm_eV": 3.78, "direct_absorption_at_589_nm_per_μm": 0, "efficiency_of_an_ideal_solar_cell_0.5_μm_thick_by_direct_absorption_percent": 7.8}, "structure": {"cell": {"a": 16.644, "b": 4.356, "c": 8.078, "beta": 102.96}, "sites": [["Sr", "4i", 0.06, 0, 0.2553], ["Sr", "4i", 0.1773, 0, 0.7314], ["N", "4i", 0.0352, 0, 0.545], ["Cl", "4i", 0.21, 0, 0.1231], ["Cl", "4i", 0.335, 0, 0.5557], ["Cl", "4i", 0.435, 0, 0.1348]], "relaxed_in": "r²SCAN+rVV10", "starting_structure": "a calculated one from the Alexandria database"}, "ground_state": {"method": "r²SCAN+rVV10", "program": "dft", "energy_above_hull_meV_per_atom": 85, "magnetic_order": "none"}, "notes_on_the_results": {"notes": ["Every transition is moved up by 1.17 eV, which makes the least direct gap 2.14 eV, as in HSE06. The band gap in HSE06 is 2.08 eV, and without phonons nothing is absorbed between the two.", "The transition across r²SCAN+rVV10's least direct gap, at a point near k = (0, 0.47, 0.5), is forbidden or nearly so: its Kane energy 2|p|²/m is under 0.01 eV. The first transition at that point whose mean Kane energy is 1 eV or more lies 1.68 eV higher.", "Some polarisation reaches 1 per μm at 2.14 eV, and at 2.32 eV all of them do, a spread of 0.18 eV. The first polarisation lies at 11° from c and the last along b, 90° apart.", "Up to 9 eV, the mean ε₂, smoothed by 0.1 eV, has peaks of 1.7 at 3.9 eV, 0.75 at 5.2 eV and 1.6 at 6.7 eV.", "The mean index rises by 0.0116 from 656 to 486 nm, for an Abbe number of 79.3, which doesn't count, since the crystal absorbs at or near those wavelengths.", "Sunlight (AM1.5G) offers 12.8 mA/cm² above the band gap of 2.08 eV, of which a film 500 nm thick on a mirror, with no reflection at its front, absorbs 4.8 by direct transitions. With only the radiative loss of a perfect absorber with that gap, a film's efficiency would be 7.8%. That is as uncertain as the absorption near the edge.", "The shift exceeds the gap that it corrects, so the strength of the absorption near the edge is uncertain. Local fields, which are strong in a molecule or a molecular ion, would lower the index most along its bonds, and can halve the birefringence.", "The remaining notes are on the crystal's structure and ground state.", "The crystal's relaxation moved far from the starting structure.", "The crystal's relaxation began in space group P-1 with 12 atoms in the primitive cell, and ended within 0.03 Å of the higher symmetry of space group C2/m.", "At its size, the gap in r²SCAN+rVV10 is typically 20 to 40% too narrow, by our tests, and can be under half the real one."]}, "run_times": {"this_property": ["HSE06 single point with band energies (12 atoms, 72 k-points, bands at 7 k-points): 26 s on 32 vCPUs (Intel Xeon).", "r²SCAN+rVV10 single point with independent-particle optics (12 atoms, 128 k-points, 119 bands, k·p interpolation between the k-points): 55 s on 16 vCPUs (Intel Xeon).", "r²SCAN+rVV10 single point with independent-particle optics (12 atoms, 128 k-points, 1 k-point for the optics, 39 empty bands): 31 s on 16 vCPUs (Intel Xeon).", "Together these used 37 vCPU-minutes."]}}